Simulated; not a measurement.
{"formula": "Na5ReO6", "space_group": "C2/m", "property": "elastic stiffness", "method": {"name": "r²SCAN, from the stresses under strains of about 1% with the atoms relaxed, at 0 K", "program": "dft", "known_error": "In our tests of r²SCAN on semiconductors and insulators without moments, the bulk modulus was typically 6% from the measured one (167 crystals), and the shear modulus 4%, mostly too high (57)."}, "notes": ["The constants are the independent ones, in Voigt's notation, with x along a and y in the plane of a and b.", "The first three moduli are a polycrystal's, as Hill's means of Reuss's and Voigt's bounds, and they give the sound speeds and the Debye temperature. The hydrostatic bulk modulus is a single crystal's, in the limit of zero pressure. The minimum conductivity is Cahill's estimate of what vibrations alone would carry in the same solid fully disordered, at high temperature, and isn't the crystal's.", "An elastically stable crystal can still have unstable vibrations.", "The values leave out spin–orbit coupling.", "The remaining notes are on the crystal's structure and ground state.", "The gap in r²SCAN is typically 20 to 30% too narrow, by our tests."], "structure": {"cell": {"a": 5.639, "b": 9.668, "c": 5.564, "beta": 110.62}, "sites": [["Na", "2a", 0, 0, 0], ["Na", "4g", 0, 0.3271, 0], ["Na", "4h", 0, 0.1662, 0.5], ["Re", "2d", 0, 0.5, 0.5], ["O", "4i", 0.2968, 0, 0.7045], ["O", "8j", 0.2088, 0.3613, 0.7136]], "relaxed_in": "r²SCAN", "starting_structure": "a calculated one from the Materials Project"}, "values": {"bulk_modulus_GPa": 64.9, "shear_modulus_GPa": 45.4, "young_modulus_GPa": 110, "poisson_ratio": 0.22, "elastically_stable": true, "elastic_constants_GPa": {"C11": 130, "C12": 36.4, "C13": 30.0, "C22": 140, "C23": 20.3, "C33": 143, "C44": 30.9, "C55": 46.1, "C66": 49.3, "C15": 14.1, "C25": -3.0, "C35": 2.2, "C46": -4.8}, "density_g_per_cm3": 4.65, "hydrostatic_bulk_modulus_GPa": 64.7, "bulk_modulus_bounds_GPa": [64.7, 65.1], "shear_modulus_bounds_GPa": [43.8, 47.0], "universal_anisotropy_index": 0.38, "bulk_over_shear_modulus": 1.43, "young_moduli_along_x_y_z_GPa": [112, 127, 135], "linear_compressibilities_along_x_y_z_per_TPa": [5.24, 5.01, 5.22], "longitudinal_sound_speed_km_per_s": 5.2, "transverse_sound_speed_km_per_s": 3.13, "mean_sound_speed_km_per_s": 3.46, "debye_temperature_K": 452, "minimum_lattice_thermal_conductivity_W_per_m_K": 1.2}, "ground_state": {"method": "r²SCAN", "program": "dft", "energy_above_hull_meV_per_atom": 0, "magnetic_order": "none"}, "run_times": {"this_property": ["r²SCAN relaxation in a fixed cell for the elastic constants, 9 runs (12 atoms, 135 k-points): from 6 s to 13 s (both of those: 4 steps) on 16 vCPUs (AMD EPYC), summing to 78 s."]}}